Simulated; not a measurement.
{"formula": "ZrMo2O8", "space_group": "P-3m1", "property": "shifts of the vibrations at Γ with pressure", "method": {"name": "harmonic modes at Γ, from force constants by displacements in r²SCAN+rVV10, in cells with 2% less and more volume, with the shape and atoms relaxed", "program": "The DFT code, with our own scripts for the modes and their slopes", "known_error": "In our tests on 14 insulators without moments, half of 62 measured slopes, all under 10 cm⁻¹ per GPa, were met within 0.4, and nine in ten within 1.1."}, "notes": ["A Grüneisen parameter is −d ln ν/d ln V, and a slope is that times the frequency over the bulk modulus, both at zero pressure and 0 K.", "Under 50 cm⁻¹ neither a Grüneisen parameter nor a slope counts as a value, since a small error in the forces can change them much.", "In our tests, two codes' Grüneisen parameters differed by up to 0.15 for lines above 170 cm⁻¹, and mostly by up to 0.4 for those from 90 to 150, and none under 90 was compared. For a line near 90 cm⁻¹ that pressure softens fast, they were −5.9 and −4.4.", "Polar modes are taken at their transverse frequencies.", "The remaining notes are on the crystal's structure and ground state.", "In a wide-gap oxide of Ti, V, Nb, Ta, Mo or W, the gap in r²SCAN+rVV10 is typically 0 to 15% below the measured edge of absorption, by our tests."], "caution": "Some of these results are doubtful; see the notes after them.", "structure": {"cell": {"a": 5.922, "c": 5.526}, "sites": [["Zr", "1a", 0, 0, 0], ["Mo", "2d", "1/3", "2/3", 0.3111], ["O", "2d", "1/3", "2/3", 0.6188], ["O", "6i", 0.1677, 0.8323, 0.2109]], "relaxed_in": "r²SCAN+rVV10", "starting_structure": "a calculated one from the Materials Project"}, "values": {"highest_mode_slope_cm-1_per_GPa": -4.8, "highest_mode_gruneisen_parameter": -0.03, "least_gruneisen_parameter_of_modes_from_50_cm-1": -0.54, "modes": [{"frequency_cm-1": 19, "symmetry": "Eg", "allowed_in": "Raman", "gruneisen_parameter": null, "slope_cm-1_per_GPa": null, "kinetic_energy_and_motion": "O 88%; turns MoO₄ groups"}, {"frequency_cm-1": 105, "symmetry": "A2g", "allowed_in": "neither Raman nor infrared", "gruneisen_parameter": 2.8, "slope_cm-1_per_GPa": 54.0, "kinetic_energy_and_motion": "O 100%; turns MoO₄ groups"}, {"frequency_cm-1": 138, "symmetry": "Eu", "allowed_in": "infrared", "gruneisen_parameter": 1.9, "slope_cm-1_per_GPa": 48.8, "kinetic_energy_and_motion": "O 92%; turns MoO₄ groups"}, {"frequency_cm-1": 165, "symmetry": "A1u", "allowed_in": "neither Raman nor infrared", "gruneisen_parameter": 1.8, "slope_cm-1_per_GPa": 55.0, "kinetic_energy_and_motion": "O 100%; turns MoO₄ groups"}, {"frequency_cm-1": 166, "symmetry": "Eg", "allowed_in": "Raman", "gruneisen_parameter": 0.5, "slope_cm-1_per_GPa": 14.9, "kinetic_energy_and_motion": "O 56%, Mo 44%; shifts MoO₄ groups"}, {"frequency_cm-1": 172, "symmetry": "A1g", "allowed_in": "Raman", "gruneisen_parameter": -0.4, "slope_cm-1_per_GPa": -12.7, "kinetic_energy_and_motion": "Mo 76%, O 24%; shifts MoO₄ groups"}, {"frequency_cm-1": 216, "symmetry": "Eu", "allowed_in": "infrared", "gruneisen_parameter": -0.09, "slope_cm-1_per_GPa": -3.5, "kinetic_energy_and_motion": "Zr 62%, O 37%"}, {"frequency_cm-1": 238, "symmetry": "A2u", "allowed_in": "infrared", "gruneisen_parameter": -0.37, "slope_cm-1_per_GPa": -16.1, "kinetic_energy_and_motion": "Zr 54%, Mo 31%"}, {"frequency_cm-1": 289, "symmetry": "Eu", "allowed_in": "infrared", "gruneisen_parameter": 0.17, "slope_cm-1_per_GPa": 9.1, "kinetic_energy_and_motion": "O 90%; bends MoO₄ groups"}, {"frequency_cm-1": 310, "symmetry": "A2u", "allowed_in": "infrared", "gruneisen_parameter": -0.54, "slope_cm-1_per_GPa": -31.3, "kinetic_energy_and_motion": "O 74%, Zr 23%; bends MoO₄ groups"}, {"frequency_cm-1": 324, "symmetry": "Eg", "allowed_in": "Raman", "gruneisen_parameter": -0.03, "slope_cm-1_per_GPa": -2.0, "kinetic_energy_and_motion": "O 100%; bends MoO₄ groups"}, {"frequency_cm-1": 344, "symmetry": "A1g", "allowed_in": "Raman", "gruneisen_parameter": 0.16, "slope_cm-1_per_GPa": 10.4, "kinetic_energy_and_motion": "O 94%; bends MoO₄ groups"}, {"frequency_cm-1": 350, "symmetry": "Eu", "allowed_in": "infrared", "gruneisen_parameter": 0.33, "slope_cm-1_per_GPa": 21.5, "kinetic_energy_and_motion": "O 71%, Mo 18%; bends MoO₄ groups"}, {"frequency_cm-1": 363, "symmetry": "Eg", "allowed_in": "Raman", "gruneisen_parameter": 0.34, "slope_cm-1_per_GPa": 23.1, "kinetic_energy_and_motion": "O 75%, Mo 25%; bends MoO₄ groups"}, {"frequency_cm-1": 752, "symmetry": "Eu", "allowed_in": "infrared", "gruneisen_parameter": -0.01, "slope_cm-1_per_GPa": -1.4, "kinetic_energy_and_motion": "O 78%, Mo 21%; stretches Mo–O antisymmetrically"}, {"frequency_cm-1": 766, "symmetry": "Eg", "allowed_in": "Raman", "gruneisen_parameter": -0.04, "slope_cm-1_per_GPa": -5.5, "kinetic_energy_and_motion": "O 82%, Mo 18%; stretches Mo–O antisymmetrically"}, {"frequency_cm-1": 887, "symmetry": "A2u", "allowed_in": "infrared", "gruneisen_parameter": -0.02, "slope_cm-1_per_GPa": -3.6, "kinetic_energy_and_motion": "O 88%; stretches Mo–O"}, {"frequency_cm-1": 958, "symmetry": "A1g", "allowed_in": "Raman", "gruneisen_parameter": -0.13, "slope_cm-1_per_GPa": -23.6, "kinetic_energy_and_motion": "O 82%, Mo 18%; stretches Mo–O antisymmetrically"}, {"frequency_cm-1": 1002, "symmetry": "A2u", "allowed_in": "infrared", "gruneisen_parameter": -0.04, "slope_cm-1_per_GPa": -8.3, "kinetic_energy_and_motion": "O 93%; stretches Mo–O"}, {"frequency_cm-1": 1017, "symmetry": "A1g", "allowed_in": "Raman", "gruneisen_parameter": -0.03, "slope_cm-1_per_GPa": -4.8, "kinetic_energy_and_motion": "O 100%; stretches Mo–O symmetrically"}], "bulk_modulus_GPa": 5.4, "percent_change_of_axes_for_1_percent_of_volume": {"a": -0.13, "c": 1.25}}, "measured": ["Measured on ZrMo2O8 (α, P-31c): bulk modulus 17 GPa."], "ground_state": {"method": "r²SCAN+rVV10", "program": "dft", "energy_above_hull_meV_per_atom": 33, "magnetic_order": "none"}, "notes_on_the_results": {"notes": ["The line at 19 cm⁻¹ moves too unevenly on the two sides to have a single slope. Squeezing and stretching give Grüneisen parameters of 35.22 and 8.76. Any other figure for such a line is the mean of the two sides', and counts as no value.", "The lowest frequency is too near zero to tell whether the crystal would distort, since for such a vibration a real one under 20 cm⁻¹ can't be told from an imaginary one.", "Its harmonic spectrum, by frozen waves, has a mode of 15i cm⁻¹ at L, so the crystal may distort at 0 K, and all of this is for the undistorted structure.", "The remaining notes are on the crystal's structure and ground state.", "The crystal lies 33 meV per atom above another structure of this formula, a measured one (COD 1540280) in space group C2/c."]}, "run_times": {"this_property": ["r²SCAN+rVV10 relaxation in a fixed cell, 5 runs (11 atoms, 336 k-points): from 9 s (4 steps) to 15 s (5 steps) on 16 vCPUs (AMD EPYC), summing to 58 s.", "r²SCAN+rVV10 finite-difference Γ-point phonons with their ground state, 3 runs (11 atoms, 4×4×4 k-mesh): 17 to 27 s each on 16 vCPUs (AMD EPYC), summing to 69 s.", "Together these used 34 vCPU-minutes."]}}